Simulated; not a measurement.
{"fragment": "SiH3", "formula": "SiH3", "covered_by": "acac*, 2 in the cell, or 1.3 a nm²", "abbreviations": {"acac": "acetylacetonate, C5H7O2"}, "face": "Rh(111)", "about": "Part of a network of reactions for the thermal atomic layer deposition of Rh on itself. The slab was cut from the crystal at rev-vdW-DF2's lattice (a = 3.811 Å), and is 6.6 Å thick, with its lowest 50% of atoms held. In rev-vdW-DF2's tests of this slab with Cl, CO and an adatom, a finer k-mesh than the energies' moved an energy of adsorption by up to 0.01 eV (0.6%), a wider cell (where the site was the same) by 0.04 eV (2.1%), and more held layers by 0.06 eV (3.0%), where the percentages are of those energies' mean size. The clean slab has no moment in rev-vdW-DF2, but r²SCAN+rVV10 has a magnetic state that is 3 meV an atom lower, which isn't used.", "method": "Plane-wave PAW DFT in our DFT code. rev-vdW-DF2 made the structures and vibrations, from starts that learned potentials proposed, and r²SCAN+rVV10, optB88-vdW and RPBE are single points on those structures. optB88-vdW is close kin to rev-vdW-DF2, so their agreement shows little. RPBE has no dispersion, so it binds large fragments too weakly, to the slab and to each other. A star marks what is adsorbed. Energies are electronic, with no zero-point energy unless they say so. PET-MAD ran with D3 dispersion. The slab is Rh100, with its lowest 50 atoms held, in a cell of 1.57 nm² by 25 Å, with a dipole correction. Its k-mesh is 2×2 shifted for structures and 3×3 for energies, which are extrapolated from a Gaussian smearing of 0.2 eV. Each energy had a search for lower electronic states. rev-vdW-DF2's also tested for a magnet, and the other methods have spin only where it found one. In a bond or a structure the slab's atoms are marked (s) and the layer's (l), and z is from the slab's highest atom under the layer alone. Atoms count as bonded within 1.22 times the sum of their covalent radii plus 0.1 Å, and hollows of different stacking aren't told apart. Wavenumbers are with the slab held still, so by the reduced mass the stretch of a bond to one of its atoms is too low, by up to about half where that atom is much the lighter. The layer is held still too, so the stretch of a heavy atom's bond to one of its light atoms can be several times too low. The layer's copies are spectators, and whatever the equation names is added to them. Every structure has that same count, which stay whole on the slab but are arranged anew, and its energy is taken against the layer alone, as its own search arranged it, which needn't be the lowest way. What is added can squeeze the spectators into the rest of a small cell, which can cost more than on a wide face at this coverage. Only a metal atom that is added, bare or in a complex, may bond to spectators, and not if one of its ligands is their like. Any other bond to one counts as another species, and so as another step. Whether such a layer would form, or last at a process's temperature, isn't tested here.", "the_layer_alone_in_rev-vdW-DF2": {"copies_by_their_bonds": {"C to 1 Rh (×3); O to 1 Rh; O to 2 Rh": 2}}, "known_errors": ["Against 9 binding energies of H, O and small molecules on Ru, Rh and Ir, derived from measurements, the mean absolute error was 0.33 eV (29% of the mean size) in rev-vdW-DF2, 0.49 (43%) in r²SCAN+rVV10, 0.33 (29%) in optB88-vdW and 0.29 (25%) in RPBE. In rev-vdW-DF2, all of them were too strong. RPBE's error is mostly that of NH₃ and two alkanes, which it binds too weakly or not at all. In rev-vdW-DF2, 7 differences between them of over 0.2 eV (0.61 on average) were 25% off, and 100% had the right sign. So rev-vdW-DF2 missed our pass mark (0.2 eV and 25%, with differences under 50% off and 85% right in sign). Trends between faces are barely tested. No measured case had a halogen, a precursor or a large ligand, or was on Mo or a compound.", "That check is of clean faces. Among spectators only two values were checked, water's binding among O on Ru and CO's barrier to burning among O on Rh (with 0.44 of a layer, against the measured 0.5), and the mean absolute error was 0.18 eV (20% of the mean size) in rev-vdW-DF2, 0.33 (37%) in r²SCAN+rVV10, 0.18 (21%) in optB88-vdW and 0.27 (30%) in RPBE. These are too few for a pass.", "A lower arrangement may exist. A fragment that is no step's reactant has seldom had such a start.", "Of 161 random states and tops on covered faces, a search twice as long from another seed found one lower by over 0.1 eV for 29 (18%), by 1.12 eV at most, and only a higher one for 25. It found one for 1 of the 2 that had none.", "In 14 random cases with no spin in the narrower cells, VASP's r²SCAN+rVV10 gave the saddles' heights over their two ends within 0.008 eV of this program's on average (1.0% of their mean size), and 0.04 eV at worst."], "search": "The learned potential PET-MAD relaxed 73 starts, and then 32 changes to the lowest. Some were set aside, as it broke up (40 starts); a spectator broke up (3 starts); it bonded to a spectator (3 starts). Another learned potential relaxed the lowest again. DFT relaxed 4 of the proposed structures.", "reaction": "SiH4(g) → SiH3* + 0.5 H2(g)", "its_energy_eV": {"covered": {"rev-vdW-DF2": -2.18, "r²SCAN+rVV10": -2.56, "optB88-vdW": -1.99, "RPBE": -1.5, "range": "1.06 eV, 52% of their mean size (0.57 eV without RPBE)", "signs": "agree"}}, "in_rev-vdW-DF2": {"bonded": "Si to 3 Rh; H to 1 Rh (×2)", "bonds_to_the_slab_Å": {"Si1–Rh(s)": [2.28, 2.31, 2.32], "H2–Rh(s)": [1.61], "H4–Rh(s)": [1.61]}, "own_bonds_Å": {"Si1–H3": 1.5}, "bader_charge_e": 0.81, "bader_charges_e": {"Si1": 1.71, "H2": -0.12, "H3": -0.62, "H4": -0.16}, "work_function_eV": {"the_layer_alone": 4.63, "with_it": 4.47}, "wavenumbers_cm-1": "192 213 267 295 361 384 419 588 654 1877 1901 2122", "to_the_nearest_spectators_Å": ["H4–H(l) 2.23", "Si1–O(l) 3.68"], "structure_Å": "Si1 0.00 0.00 1.52; H2 -1.74 -1.01 1.49; H3 0.00 0.02 3.01; H4 1.55 -1.18 1.50; Rh(s) -1.41 -0.88 -0.08; Rh(s) 1.41 -0.91 -0.08; Rh(s) 0.01 1.56 -0.14; H(l) 2.81 -1.31 3.35; O(l) -0.67 -3.61 1.85"}, "notes": ["On the clean face it relaxed to 3 H* + Si*.", "Some of the clean face's values are from a cell of another width."], "doubts": ["Some of these results are doubtful; see the notes after them."], "notes_on_the_results": {"doubts": ["In rev-vdW-DF2 3 of 4 starts of SiH3* didn't stay as they were. The lowest of those became SiH* + 2 H*, 0.36 eV below the given state, which may be short-lived."]}, "run_times": ["a search for a fragment's layers with the learned potential PET-MAD (226 atoms): 5,466 s on 16 vCPUs (AMD EPYC).", "anneals by molecular dynamics, and relaxations with a learned potential, and not DFT (128 atoms): 128 s on one shared H100.", "relaxations with a learned potential, and not DFT, 2 runs (128 to 132 atoms): 2 to 3 s each on one shared H100.", "rev-vdW-DF2 relaxation of a slab in our DFT code, 8 runs (128 to 132 atoms): 183 to 763 s each on 16 vCPUs (AMD EPYC).", "rev-vdW-DF2 single point on a slab in our DFT code, with a search for lower electronic states, 3 runs (128 atoms): 55 to 999 s each on 16 vCPUs (AMD EPYC).", "a search for a fragment's poses with the learned potential PET-MAD (104 atoms): 330 s on 16 vCPUs (Intel Xeon).", "a search for a fragment's poses among spectators with the learned potential PET-MAD (132 atoms): 550 s on 16 vCPUs (AMD EPYC).", "r²SCAN+rVV10 single point on a slab in our DFT code, with a search for lower electronic states, 2 runs (128 to 132 atoms): 434 to 1,428 s each on 16 vCPUs (AMD EPYC, Intel Xeon).", "optB88-vdW single point on a slab in our DFT code, with a search for lower electronic states, 2 runs (128 to 132 atoms): 114 to 297 s each on 16 vCPUs (AMD EPYC, Intel Xeon).", "RPBE single point on a slab in our DFT code, with a search for lower electronic states, 2 runs (128 to 132 atoms): 96 to 214 s each on 16 vCPUs (AMD EPYC, Intel Xeon).", "a run of our DFT code that needed more memory (132 atoms): 1,899 s on 16 vCPUs (Intel Xeon).", "rev-vdW-DF2 single point on a slab in our DFT code, with a search for lower electronic states (132 atoms): 433 s on 32 vCPUs (AMD EPYC).", "rev-vdW-DF2 force constants of an adsorbate by finite differences in our DFT code (132 atoms): 992 s on 16 vCPUs (Intel Xeon)."]}